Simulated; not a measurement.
{"formula": "NaMgCl3", "space_group": "R-3", "property": "electric field gradients and quadrupole couplings", "method": {"name": "r²SCAN", "program": "dft", "known_error": "In our tests on 74 crystals, 83 quadrupole couplings of various elements lay typically 10% from the measured ones, and within 25% four times in five, though small ones can be far off."}, "notes": ["The gradients are for atoms at rest. Vzz is the tensor's principal value of largest size. A coupling is the size of eQVzz/h, for the isotope's tabulated quadrupole moment Q (Stone, IAEA, INDC(NDS)-0833, 2021).", "The remaining notes are on the crystal's structure and ground state.", "The gap of a halide in r²SCAN is typically 25 to 35% too narrow, by our tests."], "caution": "The crystal's structure or ground state is in some doubt; see the notes after the results.", "values": {"sites": {"Na": {"Vzz_1e21_V_per_m2": -0.009, "asymmetry": 0.0, "isotope": "23Na", "quadrupole_coupling_size_MHz": 0.023, "highest_NQR_line_MHz": 0.012}, "Mg": {"Vzz_1e21_V_per_m2": 0.075, "asymmetry": 0.0, "isotope": "25Mg", "quadrupole_coupling_size_MHz": 0.362, "highest_NQR_line_MHz": 0.109}, "Cl": {"Vzz_1e21_V_per_m2": -5.16, "asymmetry": 0.4, "Vzz_axis": "at 87° to its shortest bond (to Mg)", "isotope": "35Cl", "quadrupole_coupling_size_MHz": 10.2, "highest_NQR_line_MHz": 5.23}}}, "structure": {"cell": {"a": 6.514, "c": 18.583}, "sites": [["Na", "6c", 0, 0, 0.147], ["Mg", "6c", 0, 0, 0.3393], ["Cl", "18f", 0.0096, 0.3715, 0.9233]], "relaxed_in": "r²SCAN", "starting_structure": "a calculated one from the Materials Cloud three-dimensional crystals database, as copied in the data set Massive Atomic Diversity"}, "ground_state": {"method": "r²SCAN", "program": "dft", "energy_above_hull_meV_per_atom": 6, "magnetic_order": "none"}, "notes_on_the_results": {"notes": ["By Löwdin's projections, Cl's p orbital along the axis of Vzz holds 1.96 electrons, and the two across it 1.91 each on average. These counts move charge from anions to cations, so they compare only between sites with like neighbours, and to about 0.03 electron. In our tests an imbalance of under 0.2 electron followed the gradient poorly.", "The remaining notes are on the crystal's structure and ground state.", "Only estimates put some other structures of this formula higher, so one may still be lower. They rest partly on a stored DFT result in the DFT code's r²SCAN+rVV10, shifted by a fit to the scale of the DFT code's r²SCAN, and partly on structures that a learned potential relaxed, and DFT didn't."]}, "run_times": {"this_property": ["r²SCAN single point with electric field gradients (10 atoms, 196 k-points): 7 s on 4 vCPUs (AMD EPYC).", "r²SCAN single point (10 atoms, 196 k-points): 9 s on 4 vCPUs (AMD EPYC).", "Together these used 64 vCPU-seconds."]}}